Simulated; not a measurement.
{"formula": "CeYbCuTe3", "space_group": "Cmcm", "property": "Bader charges", "method": {"name": "r²SCAN+rVV10, with Bader's analysis of the density", "program": "our DFT code", "known_error": "In our tests on over 100 crystals, our DFT code's and VASP's mean charges of an element differed by 0.01 e in the median, and by about 0.3 e at most, in perchlorates, where our DFT code's match a calculation with all the electrons."}, "notes": ["A Bader charge is not an oxidation state: in a salt it's usually smaller, and in an alloy it also counts how the atoms share the space.", "Our own script averages the atoms' charges, and gives any maximum of the density on a bond between two like atoms of a non-metal or metalloid to those atoms.", "The values leave out spin–orbit coupling.", "The remaining notes are on the crystal's structure and ground state.", "r²SCAN puts ytterbium's filled 4f states too high, so the real gap may be much wider than r²SCAN's.", "With spin–orbit coupling a gap in r²SCAN+rVV10 is usually too narrow, so it needn't be nearer the real one than the gap without.", "r²SCAN+rVV10 can choose the wrong magnetic order, or give one to a crystal that really has none."], "caution": "The crystal's structure or ground state is in some doubt; see the notes after the results.", "structure": {"cell": {"a": 4.275, "b": 13.997, "c": 11.718}, "sites": [["Ce", "4a", 0, 0, 0], ["Yb", "4c", 0, 0.2418, 0.25], ["Cu", "4c", 0, 0.5267, 0.25], ["Te", "4c", 0, 0.9123, 0.25], ["Te", "8f", 0, 0.3499, 0.5816]], "relaxed_in": "r²SCAN+rVV10", "starting_structure": "a calculated one from the Open Quantum Materials Database"}, "values": {"mean_charges_e": {"Ce": 1.63, "Yb": 1.49, "Cu": 0.12, "Te": -1.08}, "mean_basin_volumes_Å3": {"Ce": 22.0, "Yb": 18.7, "Cu": 16.3, "Te": 39.4}}, "ground_state": {"method": "r²SCAN+rVV10", "program": "our DFT code", "energy_above_hull_meV_per_atom": 80, "magnetic_order": "antiferromagnetic", "kind_of_order_is_decided_in_this_method": false}, "notes_on_the_results": {"notes": ["The remaining notes are on the crystal's structure and ground state.", "r²SCAN leaves the 4f electron of trivalent Ce at the Fermi level, which can make an insulator a metal. A partly filled 4f shell has several states in r²SCAN, and a calculation can end in one that is up to 0.1 eV per atom above the lowest. r²SCAN binds trivalent Yb too weakly, by about 0.6 eV for each Yb atom beyond its usual error, and divalent YbCl₂ by 0.4, in our tests against measurement.", "The magnetic order is undecided, since the states that were compared may fill their orbitals differently."]}, "run_times": {"this_property": ["Our DFT code, r²SCAN+rVV10 single point with Bader charges (24 atoms, 60 k-points, spin-polarised): 27 min on 16 vCPUs (Intel Xeon)."]}}